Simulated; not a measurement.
{"formula": "CdGeO3", "space_group": "R-3", "property": "Seebeck coefficient against doping and temperature", "of": {"carriers": "holes"}, "method": {"name": "Boltzmann equation at a constant relaxation time, on HSE06's bands with spin–orbit coupling, as our own script fitted them to its levels and r²SCAN's", "program": "The DFT code and BoltzTraP2 26.3.1", "known_error": "In our only tests with gaps over 1 eV in r²SCAN, on three oxides and TiCoSb, whose gaps reach 2.2 eV, it fell short of all 14 measured coefficients, typically by a third."}, "notes": ["BoltzTraP2 interpolated the bands from 366 k-points that symmetry leaves distinct, and misses further points near the edges by about 3 meV.", "Each mass is that of one parabolic band with as many holes and the same conductivity or Seebeck coefficient.", "The values without an axis are for grains of all orientations side by side.", "While one sign of carrier conducts, the coefficient depends on how the relaxation time changes with energy, and not on its length. The second set of values has scattering in proportion to the density of states, which in doped crystals missed measurements by more, nearly always falling short, and sometimes had the wrong sign.", "Doping only moves the Fermi level in the static crystal's bands, which is crude at 10²¹ per cm³. Phonon drag and polarons are left out, and whether the crystal can be so doped or so heated isn't calculated.", "The remaining notes are on the crystal's structure and ground state.", "The measured crystal that matches it was made under high pressure, and may be only metastable at normal pressure.", "A real form can lie above another if it is made at high pressure or temperature. DFT can also misrank two forms, as r²SCAN puts rutile above anatase, and hcp Co above bcc.", "The gap of an oxide of Zn, Cd, In or tetravalent Sn in r²SCAN is often half the real one."], "caution": "Some of these results are doubtful; see the notes after them.", "values": {"net_doping_per_cm3": [1e+18, 1e+19, 1e+20, 1e+21], "seebeck_coefficient_microvolt_per_K": {"300 K": [805, 607, 409, 219], "600 K": [880, 681, 483, 286], "900 K": [917, 719, 521, 323]}, "seebeck_coefficient_with_scattering_by_density_of_states_microvolt_per_K": {"300 K": [724, 525, 329, 150], "600 K": [844, 645, 448, 256], "900 K": [903, 704, 506, 311]}, "seebeck_coefficient_by_axis_microvolt_per_K": {"a": {"300 K": [794, 596, 399, 209], "600 K": [865, 667, 469, 271], "900 K": [905, 707, 508, 311]}, "c": {"300 K": [818, 620, 422, 230], "600 K": [894, 696, 497, 300], "900 K": [928, 730, 532, 334]}}, "conductivity_over_relaxation_time_1e18_per_ohm_m_s": {"300 K": [0.0094, 0.094, 0.94, 8.8], "600 K": [0.0066, 0.066, 0.66, 6.4], "900 K": [0.0055, 0.055, 0.55, 5.4]}, "conductivity_over_relaxation_time_by_axis_1e18_per_ohm_m_s": {"a": {"300 K": [0.0078, 0.078, 0.77, 7.1], "600 K": [0.005, 0.05, 0.49, 4.7], "900 K": [0.0039, 0.039, 0.39, 3.7]}, "c": {"300 K": [0.013, 0.13, 1.3, 12], "600 K": [0.01, 0.1, 1.0, 9.8], "900 K": [0.0089, 0.089, 0.88, 8.7]}}, "fermi_level_below_the_valence_band_top_eV": {"300 K": [-0.18, -0.12, -0.06, 0.01], "600 K": [-0.42, -0.3, -0.18, -0.06], "900 K": [-0.67, -0.5, -0.32, -0.13]}, "conductivity_mass_in_electron_masses": {"300 K": [3.0, 3.0, 3.0, 3.2], "600 K": [4.2, 4.2, 4.3, 4.4], "900 K": [5.1, 5.1, 5.1, 5.2]}, "seebeck_mass_in_electron_masses": {"300 K": [11, 11, 11, 11], "600 K": [9.9, 10, 9.9, 9.8], "900 K": [8.9, 8.9, 8.9, 8.8]}, "highest_power_factor_over_relaxation_time_1e10_W_per_m_K2_s": {"300 K": 42, "600 K": 52, "900 K": 56}, "doping_at_that_power_factor_per_cm3": {"300 K": 1e+21, "600 K": 1e+21, "900 K": 1e+21}, "seebeck_coefficient_at_that_power_factor_microvolt_per_K": {"300 K": 219, "600 K": 286, "900 K": 323}, "gap_of_these_bands_eV": 3.35}, "structure": {"cell": {"a": 5.111, "c": 15.016}, "sites": [["Cd", "6c", 0, 0, 0.1336], ["Ge", "6c", 0, 0, 0.3405], ["O", "18f", 0.0103, 0.3933, 0.929]], "relaxed_in": "r²SCAN", "starting_structure": "a measured one from the Crystallography Open Database"}, "ground_state": {"method": "r²SCAN", "program": "dft", "energy_above_hull_meV_per_atom": 12, "magnetic_order": "none"}, "notes_on_the_results": {"notes": ["The bands are r²SCAN's, corrected by a fit to HSE06's own levels at 40 k-points. Near the edges the fit misses a point that is left out of it by about 6 meV, on average.", "The bands have a gap of 3.35 eV, against a gap of 2.32 eV in r²SCAN with spin–orbit coupling.", "Within 0.3 eV of their top, the valence bands have maxima at a point near k = (0.18, 0.44, 0.24) (6 valleys), at a point near k = (0.25, −0.11, 0.36) (6 valleys, 0.05 eV lower), at a point near k = (0, 0, 0.5) (2 valleys, 0.08 eV lower), at Γ (one valley, 0.22 eV lower) and further off at other points. Here k is in the reciprocal axes of the conventional cell. Valleys with a barrier of under 15 meV between them count as one.", "The highest power factor is sought among the dopings of 10¹⁷ to 10²¹ per cm³ that give the coefficient the carriers' own sign, and leave the Fermi level within 0.5 eV of the gap. At 300, 600 and 900 K it is still rising at one of those limits.", "The remaining notes are on the crystal's structure and ground state.", "Another structure of this formula, one from the Materials Project in space group I4_1/a, lies 7 meV per atom below the crystal."]}, "run_times": {"this_property": ["r²SCAN+SOC single point with band energies, 7 runs (10 atoms, 98 k-points): from 5 s (bands at 10 k-points) to 14 s (bands at 103 k-points) on 16 vCPUs, summing to 68 s.", "Gaussian-process model of a hybrid's correction to the bands, 3 runs: 2 s each on 4 vCPUs (AMD EPYC), summing to 6 s.", "HSE06+SOC single point with band energies, 2 runs (10 atoms, 50 k-points, light settings): 53 s (bands at 12 k-points) and 64 s (bands at 18 k-points) on 16 vCPUs (AMD EPYC).", "BoltzTraP2, band interpolation and Boltzmann transport (10 atoms, 10 bands, 366 irreducible k-points): 10 s on 4 vCPUs (AMD EPYC).", "BoltzTraP2, band interpolation and search for valleys (10 atoms, 10 bands, 366 irreducible k-points): 5 s on 4 vCPUs (AMD EPYC).", "Together these used 51 vCPU-minutes."]}}